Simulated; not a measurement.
{"formula": "LaCu2Zn", "space_group": "R-3m", "property": "optical response and colour of a metal", "method": {"name": "r²SCAN", "program": "dft", "known_error": "In our tests on 21 metals, its reflectance near 633 nm missed the measured one by 4 percentage points in the median, but by 19 to 28 in copper, TiN and AuAl₂, and in an earlier test by 38 in VN."}, "notes": ["The spectrum is that of independent particles, without local fields or spin–orbit coupling. The free electrons' damping isn't calculated, but taken as 0.1 eV. The transitions between bands are smeared by 0.1 eV, and their lifetimes, which would smooth peaks and dips, are left out.", "A reflectance is a flat surface's at normal incidence, and the colour is that of its mirror reflection in daylight. They and ε are means over polarisations. The film is free-standing and has that mean ε, and the sunlight is AM1.5G. The sphere is far smaller than the wavelength, and a value for a range is a mean over photon energy.", "r²SCAN puts the filled d bands of Cu too high, so any transitions from them begin too low, in a true metal by some tenths of an eV. r²SCAN misplaces the f levels of La, so the transitions from or to them are unreliable.", "The lowest plasmon is taken as the first energy at which ε₁ rises through zero with an ε₂ under 2, or under 5 if that zero is sharp. The strongest peak of energy loss can lie far higher. Over 8 eV ε₁ often grazes zero, so the plasmon can be many eV wide, and another zero could have counted. Its energy hasn't been tested against measurement."], "structure": {"cell": {"a": 4.285, "c": 14.569}, "sites": [["La", "3a", 0, 0, 0], ["Cu", "6c", 0, 0, 0.1975], ["Zn", "3b", 0, 0, 0.5]], "relaxed_in": "r²SCAN", "starting_structure": "a calculated one from the Alexandria database"}, "values": {"unscreened_plasma_energy_of_free_electrons_eV": 5.08, "least_unscreened_plasma_energy_over_polarisations_eV": 3.22, "polarisation_of_plasmon_and_onset": "across c", "lowest_plasmon_eV": 11.96, "interband_onset_eV": null, "reflectance_percent": {"450 nm": 50, "550 nm": 54, "633 nm": 64, "650 nm": 65}, "permittivity_at_633_nm": {"ε1": -8.7, "ε2": 12}, "interband_ε2": {"0.5 eV": 61, "0.75 eV": 41, "1 eV": 34, "1.25 eV": 25, "1.5 eV": 21, "2 eV": 11, "3 eV": 8.3, "5 eV": 7.5}, "plasmonic_quality_−ε1/ε2_at_633_nm": 0.71, "colour_CIELAB": {"L*": 80, "a*": 3, "b*": 6, "C*": 6}, "sunlight_absorbed_by_an_opaque_piece_percent": 36, "daylight_through_a_10_nm_film_percent": 35, "width_of_hyperbolic_range_eV": 0.0, "absorption_of_a_small_sphere_in_water_um2_per_um3": {"400 to 700 nm": 25, "700 to 1350 nm": 4.7}, "mean_interband_ε2_from_800_to_2500_nm": 34}, "ground_state": {"method": "r²SCAN", "program": "dft", "energy_above_hull_meV_per_atom": 19, "magnetic_order": "none"}, "notes_on_the_results": {"notes": ["The free electrons' plasma energy is 5.08 eV (5.8 across c and 3.2 along c). The plasmon is given for light polarised across c, where the crystal conducts best. That polarisation's ε₁ first rises through zero at 4.23 eV, but with an ε₂ of 5.2 that is too damped to count as a plasmon. The lowest zero that is sharp, or has little loss, is the plasmon at 11.96 eV.", "Up to 8 eV, the mean ε₂ of the transitions between bands has local peaks of 62 at 0.5 eV and 7.5 at 5.0 eV. For light polarised across c, the ε₂ of the transitions between bands is already over 1 at 0.3 eV, the lowest energy that is looked at, so no onset is given. A clear window, in which it stays under 1 just above the plasmon, is looked for only where the plasmon lies under 5 eV.", "At 633 nm, depending on the polarisation, it reflects 67% across c and 58% along c, a contrast of 10 points by the unrounded values.", "The absorption of a small sphere of it in water has no strong, clear peak between 0.5 and 5 eV, but rises to 64 μm² per μm³ by 5 eV. The sphere's plasmon needs ε₁ near −3.5 and a small ε₂.", "From 2.35 eV to 3.64 eV, ε₁ is negative for one polarisation and positive for another, and that is the widest of several such stretches. But to count as hyperbolic it has to be larger in size than ε₂ in both, and no such range is 0.05 eV wide. Within that stretch it comes nearest at 3.16 eV, where ε is −3.1 + 7.4i across c and 2.3 + 11i along c."]}, "run_times": {"this_property": ["r²SCAN single point with independent-particle optics (4 atoms, 700 k-points, 175-point k-mesh for the optics, 67 bands, k·p interpolation between the k-points): 64 s on 4 vCPUs (Intel Xeon)."]}}